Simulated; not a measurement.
{"formula": "RbTiPo2", "space_group": "C2/c", "property": "refractive index and optical absorption", "method": {"name": "r²SCAN+rVV10 by independent particles, moved to HSE06's gap, without excitons, local fields, phonons or spin–orbit coupling", "program": "dft", "known_error": "We have no test on magnets, and in our tests on 54 other crystals with direct gaps over 1.2 eV, it missed the refractive index measured below the gap by 3% on average."}, "notes": ["In a magnet one shift for all transitions is crude, and those within an ion's own shell, which colour many such crystals, are missing. If p, d or f levels of Po form a band edge, spin–orbit coupling mixes them, which can brighten a weak or forbidden transition, though not one that parity forbids, and can shrink the spread between polarisations.", "Spin–orbit coupling, which is left out, narrows the band gap by an estimated 0.07 eV, and may move the onsets by as much.", "HSE06 can hold up moments and open a false gap in a compound that is really a metal, as many with one d electron or a mixed valence are.", "The onsets share the error of HSE06's gap. In our tests on 44 magnetic insulators of 3d metals, HSE06 missed the measured gap, mostly an edge of absorption, by 0.7 eV on average, and was usually too wide.", "The remaining notes are on the crystal's structure and ground state.", "Nearly all the compounds of Po from which the hull is built are copies of like elements' compounds, so a missing competing phase is likelier than usual.", "Without a U, the gap in r²SCAN+rVV10 of a compound with moments on an open d shell can be several times too narrow.", "r²SCAN+rVV10 can choose the wrong magnetic order, or give one to a crystal that really has none."], "caution": "Some of these results are doubtful; see the notes after them.", "structure": {"cell": {"a": 8.123, "b": 13.35, "c": 6.506, "beta": 114.63}, "sites": [["Rb", "4e", 0, 0.1394, 0.25], ["Ti", "4e", 0, 0.5022, 0.25], ["Po", "8f", 0.2132, 0.3825, 0.1149]], "relaxed_in": "r²SCAN+rVV10", "starting_structure": "a guess, made by putting other elements into another crystal's structure, with its cell estimated from like compounds, by learned potentials and a fit to DFT's volumes"}, "values": {"refractive_index_at_long_wavelengths": 2.56, "electronic_permittivity": 6.58, "refractive_index_at_589_nm": 2.92, "refractive_index_at_589_nm_by_polarisation": {"at 3° from b": 2.71, "nearly perpendicular to the bc plane": 2.86, "at 6° from c": 3.2}, "birefringence_at_long_wavelengths": 0.401, "birefringence_at_589_nm": 0.491, "abbe_number": null, "onset_of_direct_absorption_at_1_per_μm_eV": 1.73, "onset_above_band_gap_eV": 0.04, "onset_of_direct_absorption_at_10_per_μm_eV": 2.35, "direct_absorption_at_589_nm_per_μm": 3.8, "efficiency_of_an_ideal_solar_cell_0.5_μm_thick_by_direct_absorption_percent": 27.8}, "ground_state": {"method": "r²SCAN+rVV10", "program": "dft", "energy_above_hull_meV_per_atom": 0, "magnetic_order": "antiferromagnetic"}, "notes_on_the_results": {"notes": ["Every transition is moved up by 0.65 eV, which makes the least direct gap 1.69 eV, as in HSE06. That is also its band gap, to within 0.02 eV.", "The transition across r²SCAN+rVV10's least direct gap is forbidden or nearly so: its Kane energy 2|p|²/m is under 0.01 eV. The first transition at that point whose mean Kane energy is 1 eV or more lies 1.83 eV higher.", "Some polarisation reaches 1 per μm at 1.71 eV, and at 2.25 eV all of them do, a spread of 0.54 eV. The first polarisation lies at 3° from c and the last at 14° from b, 85° apart.", "Up to 9 eV, the mean ε₂, smoothed by 0.1 eV, has peaks of 1.8 at 1.9 eV, 6.5 at 2.6 eV, 6.8 at 4.0 eV and 6.3 at 6.5 eV.", "Light of 589 nm lies above the direct gap, so the index there is the real part of a complex one, which we haven't tested and which can change fast with the wavelength. The mean index rises by 0.4867 from 656 to 486 nm, for an Abbe number of 4.0, which doesn't count, since the crystal absorbs at or near those wavelengths.", "Sunlight (AM1.5G) offers 23.0 mA/cm² above the band gap of 1.68 eV, of which a film 500 nm thick on a mirror, with no reflection at its front, absorbs 21.9. With only the radiative loss of a perfect absorber with that gap, a film's efficiency would be 27.8%.", "The remaining notes are on the crystal's structure and ground state.", "The ground state's band edges weren't searched for again with spin–orbit coupling, so its gap with that may be too wide."]}, "run_times": {"this_property": ["HSE06 single point with band energies (16 atoms, 18 k-points, bands at 10 k-points, spin-polarised): 3.2 min on 32 vCPUs (Intel Xeon).", "r²SCAN+rVV10 single point with independent-particle optics, 2 runs (16 atoms, 80 k-points, spin-polarised): 2.6 min (1 k-point for the optics, 49 empty bands) and 86 min (127 empty bands, k·p interpolation between the k-points) on 16 vCPUs (Intel Xeon).", "Together these used 25 vCPU-hours."]}}